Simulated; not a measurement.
{"formula": "Ti4Ni4Ge7", "space_group": "I4/mmm", "property": "orbital make-up of the electronic states", "method": {"name": "r²SCAN, with Löwdin's projections of the states", "program": "our DFT code", "known_error": "In our tests on 61 crystals, our DFT code and VASP agreed within 0.05 eV on a centre and 1 point on a share nine times in ten, but another choice of orbitals often changes a share by 10 to 60% of itself, and typically moves a centre by 0.1 eV, or by 0.3 for an early metal's d and 0.7 for a metal's p."}, "notes": ["Our DFT code projects the states on free atoms' orbitals, made orthogonal by Löwdin's method, and our own script averages over energy, so counts and shares are approximate.", "A shell's centre is the mean energy of the middle 80% of its filled states, over all its element's atoms, and its marks are the means around their 10% and 90% points. Its count includes its share of the bonds, so a formally empty shell has one too.", "Energies are from the Fermi level, and states are counted down to −12 eV, or −17 for Ti 3d, Ge 4s and Ge 4p. A shell may have gaps between its marks, so its centre is a mean and needn't be a level. Weight in a distant band can pull a mark far out, and the centre too.", "Densities of states are of both spins, and are converged to about 5%, except beside narrow peaks and in dips. Those at the Fermi level are averaged over about 0.1 eV, so beside a steep edge they take in its tail.", "The rest of the states lies in shells that aren't named, such as most elements' outer s, or in no orbital, as between the atoms. Most metals' empty p shells aren't projected on, so their neighbours' counts and shares take in part of that weight."], "values": {"filled_shells": {"Ti 3d": {"electrons_per_atom": 3.0, "centre_eV": -1.98, "lower_mark_eV": -5.7, "upper_mark_eV": -0.3}, "Ni 3d": {"electrons_per_atom": 8.9, "centre_eV": -2.59, "lower_mark_eV": -4.4, "upper_mark_eV": -1.1}, "Ge 4s": {"electrons_per_atom": 1.4, "centre_eV": -9.47, "lower_mark_eV": -12.0, "upper_mark_eV": -4.8}, "Ge 4p": {"electrons_per_atom": 3.0, "centre_eV": -4.07, "lower_mark_eV": -8.2, "upper_mark_eV": -1.4}}, "states_at_the_fermi_level_per_eV_per_atom": 0.54, "mean_states_per_eV_per_atom_in_ranges_from_the_fermi_level": {"−1.5 to 0 eV": 0.6, "−0.3 to 0 eV": 0.57, "0 to 0.3 eV": 0.47, "0 to 1.5 eV": 0.63}, "shares_at_the_fermi_level_percent": {"Ti 3d": 58, "Ni 3d": 23, "Ge 4p": 14, "Ge 4s": 1, "the rest": 3}, "states_at_the_fermi_level_per_eV_per_atom_of_its_element": {"Ti 3d": 1.16, "Ni 3d": 0.46, "Ge 4s": 0.017, "Ge 4p": 0.17}}, "structure": {"cell": {"a": 12.853, "c": 5.073}, "sites": [["Ti", "8h", 0.365, 0.365, 0], ["Ti", "8i", 0.1889, 0, 0], ["Ni", "16k", 0.1492, 0.6492, 0.25], ["Ge", "4e", 0, 0, 0.2517], ["Ge", "8h", 0.2019, 0.2019, 0], ["Ge", "8i", 0.4039, 0, 0], ["Ge", "8j", 0.2189, 0.5, 0]], "relaxed_in": "r²SCAN", "starting_structure": "a calculated one from the Materials Project"}, "ground_state": {"method": "r²SCAN", "program": "our DFT code", "energy_above_hull_meV_per_atom": 83, "magnetic_order": "none"}, "notes_on_the_results": {"notes": ["Within 1.5 eV of the Fermi level the density of states, per eV and atom and averaged over about 0.1 eV, is highest (1.01) at the upper end of that range. Within 1.5 eV of the Fermi level it is lowest (0.45) at +0.15 eV."]}, "run_times": {"this_property": ["Our DFT code, r²SCAN single point with density of states (30 atoms, 8×8×8 k-mesh, 14×14×14 k-mesh for the density of states): 4.1 min on 16 vCPUs (AMD EPYC)."]}}